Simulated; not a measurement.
{"material": "amorphous Hf₅₀Ti₅₀ oxide", "family": "amorphous high-κ oxides", "design": {"base": "Ti", "second": "Hf", "second_percent": 50, "third": null, "third_percent": 0, "fourth": null, "fourth_percent": 0, "nitrogen": 0}, "nominal_atomic_percent": {"Hf": 16.67, "O": 66.67, "Ti": 16.67}, "method": "One cell of this glass, which learned potentials quenched from the melt and DFT then relaxed. One cell's values scatter about the glass's. Springs kept the hot anions from pairing. So fast a quench leaves more disorder than a real glass has, and the composition may really crystallise or unmix. VASP then calculated the cells in r²SCAN+rVV10 at one k-point, without spin. A cell counts as relaxed if no force is over 0.15 eV/Å. A learned potential proposes how the ions follow a strain or a field, and directions in which it slides are pinned. That can leave one cell's modulus a fifth too high. The moduli are Voigt's averages, an upper bound. Neighbours are counted within 1.32 times the cation's usual distance to its three nearest anions, and their means are over the cations. The mean bond length averages each kind of bond's median. The formation energy is from the elements' crystals and molecules, whose runs had their own cutoff and k-meshes, with no correction. The electrons' responses are plain r²SCAN's. The spectrum is of independent electrons on a finer mesh, with the empty bands raised by HSE06's shift. Tauc's line is fitted where α is 30,000 to 200,000 per cm, and no gap is given where it ends well below the cells' lowest transitions. The index is at 633 nm, from ε∞ in a finite field, with that spectrum's dispersion.", "check_against_measurements": {"summary": "Against measurements on dense films and bulk glasses of oxides and oxynitrides, this method's mean error, and its root-mean-square error in a change, were: density 1% low and 5% (45 cases); Young's modulus 18% low and 21% (29 cases); index 1% high and 3% (34 cases); dielectric constant κ 3% low and 37% (76 cases); Tauc gap 13% low and 23% (31 cases, and 1 with no value). Over amorphous materials of all sorts, they were 1% high and 2% for 50 bond lengths, and 1% high and 13% for 53 coordination numbers. No formation energy or thermal conductivity was compared.", "properties": {"density": {"bar": "met", "least_change_taken_as_resolved": "12%"}, "Young's modulus": {"bar": "missed, with an error in a change of 21% (23% among films), against a bar of 11% and 64% for predicting no change", "least_change_taken_as_resolved": "26%"}, "refractive index": {"bar": "missed, with an error in a change of 4.1% among films, against a bar of 3.5% and 19% for predicting no change", "least_change_taken_as_resolved": "7%"}, "dielectric constant κ": {"bar": "missed, with an error in a change of 37% (45% among films), against a bar of 15% and 90% for predicting no change", "least_change_taken_as_resolved": "57%"}, "Tauc gap": {"bar": "missed, with an error in a change of 23%, against a bar of 9% and 39% for predicting no change", "least_change_taken_as_resolved": "26%"}, "mean bond length": {"bar": "missed, with an error in a change of 2.7% among films, against a bar of 2% and 22% for predicting no change", "least_change_taken_as_resolved": "4%"}, "mean coordination number": {"bar": "missed, with an error in a change of 13% (15% among films), against a bar of 10% and 69% for predicting no change", "least_change_taken_as_resolved": "17%"}}}, "atoms_in_the_cell": {"Hf": 17, "O": 68, "Ti": 17}, "density_g_per_cm3": 6.889, "youngs_modulus_gpa": 122.582, "mean_coordination": 6.059, "mean_bond_length_angstrom": 2.042, "formation_energy_ev_per_atom": -3.503, "static_dielectric_constant": 24.933, "refractive_index": 2.255, "tauc_gap_ev": 4.119, "bulk_modulus_gpa": 102.924, "shear_modulus_gpa": 47.093, "electronic_dielectric_constant": 4.853, "hse06_gap_between_levels_at_gamma_ev": 4.171, "failures": [], "structure_from_the_learned_potential": {"cubic_cell_side_angstrom": 10.615, "positions_angstrom": {"Hf": [[2.372, 3.991, 5.796], [6.032, 7.39, 4.679], [8.713, 7.476, 2.516], [8.431, 4.45, 4.269], [6.865, 4.917, 7.291], [7.997, 0.025, 1.224], [0.018, 8.698, 0.094], [5.734, 2.027, 6.061], [5.208, 9.347, 2.017], [4.216, 6.04, 1.719], [4.227, 3.509, 8.758], [6.491, 3.772, 0.88], [0.449, 9.35, 4.912], [1.617, 6.202, 8.641], [9.031, 7.636, 7.279], [6.25, 7.38, 9.96], [8.079, 2.108, 8.872]], "O": [[10.365, 8.858, 6.647], [9.423, 9.197, 1.611], [6.524, 0.596, 8.816], [9.705, 5.815, 3.353], [1.699, 7.423, 10.282], [3.589, 4.094, 4.244], [1.615, 9.888, 9.085], [9.617, 3.457, 5.762], [4.015, 3.055, 6.769], [7.17, 8.963, 2.599], [3.821, 10.347, 0.712], [9.925, 2.561, 9.897], [5.165, 2.646, 10.396], [7.316, 8.445, 5.97], [4.194, 9.823, 9.035], [2.574, 4.481, 9.569], [4.556, 0.154, 6.588], [9.121, 8.794, 4.196], [5.65, 6.005, 6.015], [6.894, 3.625, 5.502], [2.803, 1.959, 2.219], [1.627, 9.517, 0.98], [1.283, 5.255, 4.731], [9.945, 0.595, 5.222], [7.71, 2.026, 0.292], [3.115, 7.667, 8.403], [4.845, 7.376, 3.01], [10.597, 5.069, 9.387], [5.143, 5.404, 8.398], [1.447, 2.29, 5.131], [7.318, 6.26, 3.659], [9.539, 1.309, 7.812], [7.112, 0.44, 6.077], [1.55, 1.801, 10.241], [5.003, 1.709, 4.261], [6.272, 3.014, 7.98], [9.738, 1.278, 1.576], [9.868, 7.571, 9.2], [5.677, 5.566, 0.285], [2.248, 9.931, 5.878], [0.353, 3.929, 1.229], [10.166, 6.838, 1.069], [9.65, 10.425, 10.053], [1.393, 1.166, 7.574], [5.68, 8.048, 8.062], [0.892, 0.134, 3.275], [8.506, 5.761, 6.218], [1.048, 7.842, 3.758], [7.674, 3.619, 2.511], [7.692, 6.353, 8.742], [5.963, 0.617, 1.514], [8.035, 9.154, 8.291], [6.416, 9.33, 0.118], [8.153, 0.654, 3.304], [2.348, 5.799, 2.043], [4.959, 4.121, 2.156], [5.728, 9.564, 4.308], [4.38, 7.785, 0.507], [7.769, 7.099, 0.662], [9.84, 3.066, 3.316], [0.166, 6.321, 7.186], [8.521, 3.946, 8.13], [4.181, 8.011, 5.7], [3.499, 9.915, 3.242], [8.34, 4.493, 0.239], [0.914, 3.651, 7.351], [2.885, 5.585, 7.066], [3.762, 1.49, 8.832]], "Ti": [[0.953, 3.533, 10.223], [2.939, 0.137, 7.835], [9.969, 4.641, 7.206], [0.294, 0.889, 9.206], [9.31, 3.096, 1.342], [0.966, 6.119, 3.247], [4.092, 2.823, 3.174], [7.64, 9.952, 4.528], [4.302, 6.831, 7.274], [2.936, 8.89, 10.152], [9.13, 6.103, 10.274], [9.999, 1.291, 3.437], [2.348, 0.199, 2.116], [5.117, 0.617, 10.146], [3.918, 9.736, 5.15], [6.603, 9.668, 7.534], [0.149, 1.957, 6.309]]}}, "structure_relaxed_by_dft": {"cubic_cell_side_angstrom": 10.596, "positions_angstrom": {"Hf": [[2.36, 3.972, 5.794], [6.026, 7.393, 4.66], [8.697, 7.463, 2.502], [8.429, 4.45, 4.27], [6.847, 4.919, 7.269], [7.988, 0.029, 1.211], [0.022, 8.693, 0.082], [5.725, 2.034, 6.054], [5.206, 9.328, 2.006], [4.207, 6.031, 1.698], [4.231, 3.514, 8.744], [6.482, 3.76, 0.89], [0.455, 9.327, 4.896], [1.608, 6.197, 8.623], [9.021, 7.616, 7.245], [6.24, 7.355, 9.93], [8.054, 2.112, 8.861]], "O": [[10.356, 8.854, 6.642], [9.4, 9.184, 1.6], [6.506, 0.598, 8.805], [9.685, 5.799, 3.323], [1.7, 7.39, 10.273], [3.58, 4.115, 4.249], [1.59, 9.866, 9.111], [9.602, 3.441, 5.757], [4.007, 3.058, 6.763], [7.163, 8.941, 2.617], [3.805, 10.324, 0.702], [9.909, 2.563, 9.865], [5.154, 2.643, 10.378], [7.322, 8.432, 5.962], [4.179, 9.808, 9.006], [2.57, 4.481, 9.552], [4.542, 0.173, 6.586], [9.117, 8.775, 4.182], [5.639, 6.014, 6.004], [6.879, 3.628, 5.49], [2.784, 1.966, 2.224], [1.637, 9.446, 1.014], [1.224, 5.202, 4.74], [9.915, 0.586, 5.202], [7.712, 2.031, 0.303], [3.086, 7.677, 8.369], [4.848, 7.363, 2.986], [10.579, 5.054, 9.364], [5.129, 5.418, 8.379], [1.454, 2.258, 5.133], [7.315, 6.25, 3.663], [9.5, 1.304, 7.79], [7.1, 0.451, 6.066], [1.543, 1.774, 10.255], [4.958, 1.705, 4.27], [6.248, 3.016, 7.97], [9.744, 1.289, 1.568], [9.877, 7.551, 9.168], [5.672, 5.542, 0.271], [2.246, 9.915, 5.872], [0.367, 3.928, 1.226], [10.151, 6.825, 1.05], [9.605, 10.417, 10.044], [1.371, 1.139, 7.576], [5.664, 8.04, 8.038], [0.898, 0.116, 3.269], [8.493, 5.749, 6.195], [1.059, 7.798, 3.772], [7.672, 3.611, 2.514], [7.686, 6.349, 8.71], [5.954, 0.62, 1.506], [8.019, 9.111, 8.302], [6.407, 9.295, 0.131], [8.148, 0.653, 3.279], [2.346, 5.755, 2.054], [4.96, 4.128, 2.166], [5.723, 9.561, 4.306], [4.374, 7.763, 0.487], [7.755, 7.078, 0.652], [9.84, 3.071, 3.317], [0.162, 6.299, 7.16], [8.493, 3.938, 8.108], [4.171, 8.015, 5.674], [3.498, 9.902, 3.228], [8.324, 4.484, 0.239], [0.912, 3.622, 7.36], [2.869, 5.58, 7.045], [3.737, 1.499, 8.819]], "Ti": [[0.962, 3.519, 10.202], [2.933, 0.127, 7.821], [9.954, 4.621, 7.202], [0.278, 0.89, 9.198], [9.302, 3.105, 1.346], [0.963, 6.079, 3.247], [4.069, 2.839, 3.176], [7.641, 9.947, 4.509], [4.277, 6.837, 7.238], [2.926, 8.853, 10.141], [9.122, 6.094, 10.244], [10.002, 1.296, 3.42], [2.347, 0.201, 2.097], [5.083, 0.628, 10.114], [3.917, 9.752, 5.13], [6.604, 9.642, 7.517], [0.134, 1.935, 6.304]]}}, "run_times": ["melt and quench on the learned potential PET-MAD-S 1.6, 6 runs (102 atoms): 5,687 to 14,822 s each on 4 vCPUs (Intel Xeon).", "r²SCAN+rVV10 relaxation in VASP, 6 runs (102 atoms): 399 to 1,999 s each on 16 vCPUs (AMD EPYC, Intel Xeon).", "r²SCAN response to a field in VASP, 4 runs (102 atoms): 1,159 to 2,016 s each on 16 vCPUs (AMD EPYC, Intel Xeon).", "r²SCAN+rVV10 force constants in VASP, 4 runs (102 atoms): 757 to 1,000 s each on 16 vCPUs (AMD EPYC, Intel Xeon).", "r²SCAN+rVV10 elastic constants in VASP, 6 runs (102 atoms): 985 to 2,666 s each on 16 vCPUs (AMD EPYC, Intel Xeon).", "HSE06 levels in VASP, 4 runs (102 atoms): 201 to 255 s each on 16 vCPUs (AMD EPYC, Intel Xeon).", "r²SCAN optical spectrum in VASP, 4 runs (102 atoms): 689 to 934 s each on 16 vCPUs (AMD EPYC, Intel Xeon)."]}